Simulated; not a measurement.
{"formula": "Mg2Zn5Ga4", "space_group": "Immm", "property": "orbital make-up of the electronic states", "method": {"name": "r²SCAN, with Löwdin's projections of the states", "program": "our DFT code", "known_error": "In our tests on 61 crystals, our DFT code and VASP agreed within 0.05 eV on a centre and 1 point on a share nine times in ten, but another choice of orbitals often changes a share by 10 to 60% of itself, and typically moves a centre by 0.1 eV, or by 0.3 for an early metal's d and 0.7 for a metal's p."}, "notes": ["Our DFT code projects the states on free atoms' orbitals, made orthogonal by Löwdin's method, and our own script averages over energy, so counts and shares are approximate.", "A shell's centre is the mean energy of the middle 80% of its filled states, over all its element's atoms, and its marks are the means around their 10% and 90% points. Its count includes its share of the bonds, so a formally empty shell has one too.", "In our tests against measurement (in arXiv:1505.05245 and arXiv:2007.11150), r²SCAN put the d states of Zn and Cd 1.6 to 3.2 eV too high.", "Energies are from the Fermi level, and states are counted down to −17 eV. A shell may have gaps between its marks, so its centre is a mean and needn't be a level. Weight in a distant band can pull a mark far out, and the centre too.", "Densities of states are of both spins, and are converged to about 5%, except beside narrow peaks and in dips. Those at the Fermi level are averaged over about 0.1 eV, so beside a steep edge they take in its tail."], "caution": "Some of these results are doubtful; see the notes after them.", "values": {"filled_shells": {"Zn 3d": {"electrons_per_atom": 10.0, "centre_eV": -7.95, "lower_mark_eV": -8.5, "upper_mark_eV": -7.5}, "Ga 4s": {"electrons_per_atom": 1.4, "centre_eV": -6.41, "lower_mark_eV": -9.9, "upper_mark_eV": -1.8}, "Ga 4p": {"electrons_per_atom": 2.9, "centre_eV": -3.64, "lower_mark_eV": -8.2, "upper_mark_eV": -0.8}}, "states_at_the_fermi_level_per_eV_per_atom": 0.27, "mean_states_per_eV_per_atom_in_ranges_from_the_fermi_level": {"−1.5 to 0 eV": 0.29, "−0.3 to 0 eV": 0.3, "0 to 0.3 eV": 0.27, "0 to 1.5 eV": 0.31}, "shares_at_the_fermi_level_percent": {"Ga 4p": 39, "Ga 4s": 14, "Zn 3d": 2, "the rest": 45}, "states_at_the_fermi_level_per_eV_per_atom_of_its_element": {"Zn 3d": 0.01, "Ga 4s": 0.1, "Ga 4p": 0.29}}, "structure": {"cell": {"a": 4.842, "b": 7.776, "c": 10.258}, "sites": [["Mg", "4g", 0, 0.2009, 0], ["Zn", "2b", 0, 0.5, 0.5], ["Zn", "8m", 0.2491, 0, 0.3704], ["Ga", "8l", 0, 0.294, 0.3081]], "relaxed_in": "r²SCAN", "starting_structure": "a calculated one from the Alexandria database"}, "ground_state": {"method": "r²SCAN", "program": "our DFT code", "energy_above_hull_meV_per_atom": 90, "magnetic_order": "none"}, "notes_on_the_results": {"notes": ["Within 1.5 eV of the Fermi level the density of states, per eV and atom and averaged over about 0.1 eV, is highest (0.37) at −0.85 eV. Within 1.5 eV of the Fermi level it is lowest (0.23) at −0.55 eV.", "The rest of the states lies in shells that aren't named, such as most elements' outer s, or in no orbital, as between the atoms. At the Fermi level it is so large that the named shells are a poor description. Most metals' empty p shells aren't projected on, so their neighbours' counts and shares take in part of that weight."]}, "run_times": {"this_property": ["Our DFT code, r²SCAN single point with density of states (11 atoms, 9×9×9 k-mesh, 16×16×16 k-mesh for the density of states): 52 s on 16 vCPUs (AMD EPYC)."]}}